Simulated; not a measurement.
{"material": "amorphous SiO₂/largely crystalline HfO₂ with an oxide layer of 50% Dy and 50% Hg", "family": "dipole layers between amorphous silica and largely crystalline hafnia", "design": {"dopant": "Hg", "codopant": "Dy", "share": 50}, "added_cations_1e14_per_cm2": {"Dy": 3.63, "Hg": 3.63}, "method": "Learned potentials made this structure. NEP89 quenched the two films, and PET-MAD relaxed them, and then, with every mass set to 25 u, melted the middle of the stack at 5000 K, held it at 3200 K for 4.5 ps, cooled it to 1400 K in 9 ps and then to 100 K, and relaxed it. r²SCAN in our DFT code at 500 eV (PAW, Γ point, dipole correction) then relaxed it for up to 12 steps, towards 0.12 eV/Å. Atoms tagged 0 stayed where the potentials put them, and those tagged 2 moved as one body. The undoped stacks' and crystalline oxides' values were calculated beforehand in our DFT code, with the same PAW files. A threshold shift is the vacuum step of a blank, which is the same stack with a layer of HfO₂, less this stack's. The learned potential is poor for open 4f shells, so it melted Y in place of Dy, and only the DFT relaxation tells the two apart. There Dy is trivalent, with its 4f electrons held in the core, so their levels are left out of the gap.", "check_against_measurements": "This method missed its check: for six elements, differences between mean shifts were 0.32 V off, where 0.25 was allowed and predicting no change gives 0.44. That supports a large change's direction, and not its size. The other quantities are unchecked. Measured with Dy alone, in other stacks: about −0.25 V from a 1 nm cap, of which an unknown share reached the interface (Van Elshocht et al., Journal of Vacuum Science and Technology B 27, 209, 2009). No measured shift was compared for Hg.", "limits": "There is no silicon channel, gate metal or fixed charge, and the layer was put at the interface by hand. The potentials have no explicit long-range electrostatics. PET-MAD's energies favour large dipoles more than r²SCAN's do, so it probably exaggerates differences between layers. The slab's free faces can set its gap. The melt's height is fixed by an assumed volume for each oxide, which the added thickness mostly repeats.", "note": "This is one small glass. Its step scatters from glass to glass by 0.6 to 1.2 V, depending on the layer, so only the mean of many is a prediction. A state's shares are as our DFT code divides it among the atoms, and another division would give other shares.", "caution": "Some of these results are doubtful; see the notes after them.", "zero_of_the_shifts": "The blank only adds HfO₂ to HfO₂, which should shift nothing, yet its vacuum step lies 0.26 ± 0.05 V from that of the stack with no layer, for an unknown cause. So the zero of these shifts is unsure by about that much, and those from the blank were mostly more negative than the measured ones.", "left_out_of_the_mean_because": "the gap was under 0.2 eV", "r2SCAN": {"vacuum_step_hafnia_less_silica_eV": -0.475, "slab_gap_eV": 0.014, "highest_filled_state_shares": {"O": 0.45, "Si": 0.02, "Hf": 0.0, "Dy": 0.0, "Hg": 0.52}, "lowest_empty_state_shares": {"O": 0.81, "Si": 0.0, "Hf": 0.03, "Dy": 0.0, "Hg": 0.16}, "threshold_shift_V": -0.441, "largest_force_left_eV_per_angstrom": 0.081, "dopants": {"Dy": {"effective_coordination_number": 4.72, "oxygen_bond_angstrom": 2.251, "share_of_its_oxygens_on_Si": 0.65, "share_of_its_oxygens_on_Hf": 0.41}, "Hg": {"effective_coordination_number": 3.98, "oxygen_bond_angstrom": 2.299, "share_of_its_oxygens_on_Si": 0.69, "share_of_its_oxygens_on_Hf": 0.31}}, "Si_O_Si_bridges": 40, "oxygens_on_one_Si": 16, "O_O_bonds": 0}, "structure_from_the_learned_potentials": {"cell_angstrom": [10.5, 10.5, 30.0], "elements": "O O O O O O O O O O Si O O Si O Si O Si Si Si O O Si O Si Si O O O O O O O O O Si Si Si Si O O O O Si Si Si Si O O O O O O Si O Si Si Si O Si Si O O O Si O O O O O O O O O Hf O O Hf O O O O Hf Hf O Hf Hf O O O O O O O Hf Hf Hf O O O Hf O O O O Hf O O O O O Hf Hf O O O O Hf O O O Hf Hf O O Hf Hf O O O Hf O Hf O O Hf Hf O Hf O Hf O O O O O Dy Dy Hg O Hg O Hg Dy Dy O Hg O O O O O", "tags": "111111010110011001101100110001111110100000001100101011010100010101000000212212122222111121121111122112211112221212222211212122112222211111212211111111111111111111", "positions_angstrom": [[0.304, 4.988, 15.84], [4.925, 9.088, 16.218], [9.538, 9.932, 11.328], [1.39, 0.394, 10.323], [10.069, 4.521, 11.15], [7.366, 6.094, 13.943], [4.453, 9.65, 7.229], [5.829, 9.472, 13.457], [8.537, 1.467, 6.78], [8.649, 6.686, 11.458], [0.66, 5.347, 14.297], [7.376, 3.233, 5.467], [0.946, 4.693, 7.469], [1.84, 0.93, 15.72], [5.979, 0.166, 11.096], [6.876, 3.673, 9.391], [5.668, 2.308, 6.992], [4.386, 10.35, 16.955], [1.592, 1.999, 10.739], [7.638, 4.477, 6.508], [7.504, 4.674, 10.445], [6.964, 2.123, 9.855], [7.037, 1.801, 6.252], [3.736, 7.984, 9.288], [10.077, 3.434, 12.39], [10.398, 10.298, 10.016], [4.227, 7.091, 6.881], [0.634, 2.072, 7.06], [2.06, 8.692, 7.362], [0.363, 8.834, 13.412], [3.258, 4.77, 16.628], [4.248, 5.786, 10.869], [6.817, 7.063, 16.951], [0.243, 2.156, 11.649], [9.971, 6.244, 13.677], [10.15, 5.696, 7.493], [9.112, 0.65, 15.394], [1.544, 3.213, 7.798], [5.978, 0.838, 9.639], [6.539, 0.26, 5.875], [0.088, 8.867, 9.195], [5.784, 6.479, 8.858], [7.687, 3.846, 8.006], [4.573, 2.698, 8.118], [5.375, 9.386, 11.952], [4.848, 7.039, 10.074], [0.469, 8.68, 7.613], [9.09, 5.178, 6.368], [5.629, 8.022, 11.11], [5.279, 3.87, 9.033], [3.822, 9.91, 11.902], [10.352, 9.984, 6.837], [2.915, 2.26, 11.591], [9.522, 9.578, 12.936], [9.738, 0.863, 8.967], [8.555, 6.777, 13.108], [5.798, 6.813, 7.25], [8.942, 5.431, 10.483], [4.536, 1.378, 9.074], [9.944, 0.983, 7.367], [3.575, 8.362, 7.699], [8.408, 8.412, 13.328], [6.461, 5.6, 6.421], [0.717, 3.957, 13.439], [6.073, 9.755, 7.092], [5.169, 1.192, 16.438], [9.519, 5.755, 8.986], [6.605, 8.215, 6.94], [3.15, 3.108, 7.457], [6.627, 10.364, 8.508], [1.504, 2.949, 9.386], [10.481, 7.232, 7.096], [4.724, 1.359, 22.715], [1.301, 7.683, 18.779], [1.222, 8.08, 24.105], [1.219, 9.334, 22.522], [8.36, 0.272, 18.86], [6.471, 5.495, 23.005], [8.85, 2.928, 18.589], [1.224, 6.608, 22.717], [6.47, 4.12, 24.475], [8.218, 9.336, 22.522], [9.971, 5.497, 23.005], [4.724, 2.828, 24.107], [4.503, 10.426, 18.631], [1.211, 3.937, 20.456], [10.028, 1.393, 19.301], [10.056, 5.203, 20.89], [8.221, 6.611, 22.715], [5.114, 3.059, 14.33], [2.737, 0.15, 16.882], [1.225, 4.082, 22.525], [9.744, 8.208, 20.333], [6.366, 10.442, 20.929], [2.984, 6.592, 19.317], [1.086, 9.051, 20.368], [2.897, 1.288, 19.204], [2.973, 1.681, 24.532], [2.971, 4.122, 24.483], [1.169, 0.093, 19.079], [8.284, 4.062, 20.293], [9.967, 1.682, 24.532], [2.973, 6.932, 24.533], [6.46, 5.188, 20.885], [8.171, 5.587, 18.928], [6.324, 6.546, 18.706], [2.308, 2.474, 16.015], [6.471, 9.372, 24.48], [8.222, 1.364, 22.706], [4.722, 6.61, 22.713], [3.14, 0.071, 20.837], [9.969, 0.246, 23.006], [4.835, 3.827, 20.275], [6.47, 6.929, 24.532], [9.971, 6.932, 24.531], [4.728, 9.335, 22.52], [4.719, 4.083, 22.524], [2.971, 0.246, 23.005], [1.218, 2.583, 18.639], [10.056, 2.712, 20.78], [1.221, 1.358, 22.722], [4.755, 9.187, 20.32], [4.723, 8.08, 24.105], [9.953, 0.09, 20.944], [2.972, 9.373, 24.474], [8.222, 2.83, 24.101], [4.502, 3.22, 16.357], [4.687, 5.278, 18.925], [8.222, 4.088, 22.519], [6.476, 1.679, 24.53], [8.221, 8.08, 24.106], [9.97, 4.123, 24.476], [6.474, 0.243, 23.004], [2.914, 5.306, 20.911], [6.558, 2.857, 19.884], [1.534, 4.057, 17.07], [8.145, 9.464, 20.395], [4.551, 7.764, 18.834], [1.222, 2.832, 24.109], [4.226, 2.667, 18.403], [2.972, 5.494, 23.01], [9.966, 9.373, 24.477], [1.506, 5.11, 18.781], [6.718, 8.104, 19.971], [9.208, 0.425, 13.758], [8.325, 2.027, 15.768], [4.087, 1.438, 13.153], [6.788, 8.473, 15.314], [3.205, 5.847, 12.56], [2.471, 0.601, 14.279], [9.939, 6.634, 18.66], [8.647, 3.325, 13.063], [1.242, 7.015, 10.746], [7.277, 3.809, 14.655], [7.066, 1.906, 17.833], [2.929, 8.057, 20.718], [2.123, 9.205, 12.646], [8.291, 9.906, 15.991], [2.976, 2.744, 20.62], [0.227, 0.753, 15.923], [6.352, 3.759, 16.702], [2.121, 6.045, 14.199]]}, "structure_after_r2SCAN": {"cell_angstrom": [10.5, 10.5, 30.0], "elements": "O O O O O O O O O O Si O O Si O Si O Si Si Si O O Si O Si Si O O O O O O O O O Si Si Si Si O O O O Si Si Si Si O O O O O O Si O Si Si Si O Si Si O O O Si O O O O O O O O O Hf O O Hf O O O O Hf Hf O Hf Hf O O O O O O O Hf Hf Hf O O O Hf O O O O Hf O O O O O Hf Hf O O O O Hf O O O Hf Hf O O Hf Hf O O O Hf O Hf O O Hf Hf O Hf O Hf O O O O O Dy Dy Hg O Hg O Hg Dy Dy O Hg O O O O O", "tags": "111111010110011001101100110001111110100000001100101011010100010101000000212212122222111121121111122112211112221212222211212122112222211111212211111111111111111111", "positions_angstrom": [[0.261, 5.296, 15.714], [4.912, 9.233, 16.095], [9.538, 9.982, 11.294], [1.39, 0.423, 10.334], [10.144, 4.646, 11.129], [7.335, 6.21, 13.821], [4.453, 9.65, 7.229], [5.692, 9.626, 13.418], [8.537, 1.467, 6.78], [8.59, 6.768, 11.343], [0.661, 5.663, 14.19], [7.376, 3.233, 5.467], [0.946, 4.693, 7.469], [1.799, 1.108, 15.544], [5.911, 0.182, 11.096], [6.876, 3.673, 9.391], [5.668, 2.308, 6.992], [4.351, 10.544, 16.739], [1.68, 2.018, 10.741], [7.638, 4.477, 6.508], [7.534, 4.64, 10.466], [6.971, 2.118, 9.854], [7.037, 1.801, 6.252], [3.736, 7.984, 9.288], [10.244, 3.597, 12.394], [10.419, 10.32, 9.999], [4.227, 7.091, 6.881], [0.634, 2.072, 7.06], [2.06, 8.692, 7.362], [0.277, 9.082, 13.533], [3.243, 4.98, 16.334], [4.262, 5.786, 10.873], [6.779, 7.179, 16.791], [0.401, 2.282, 11.726], [9.952, 6.468, 13.506], [10.15, 5.696, 7.493], [9.044, 0.797, 15.277], [1.544, 3.213, 7.798], [5.978, 0.838, 9.639], [6.539, 0.26, 5.875], [0.088, 8.867, 9.195], [5.784, 6.479, 8.858], [7.687, 3.846, 8.006], [4.573, 2.698, 8.118], [5.288, 9.39, 11.907], [4.852, 7.044, 10.066], [0.469, 8.68, 7.613], [9.09, 5.178, 6.368], [5.639, 8.018, 11.116], [5.279, 3.87, 9.033], [3.723, 9.812, 11.782], [10.352, 9.984, 6.837], [3.056, 2.211, 11.521], [9.445, 9.725, 12.904], [9.738, 0.863, 8.967], [8.495, 6.918, 12.98], [5.798, 6.813, 7.25], [8.933, 5.456, 10.465], [4.536, 1.378, 9.074], [9.944, 0.983, 7.367], [3.575, 8.362, 7.699], [8.313, 8.55, 13.197], [6.461, 5.6, 6.421], [0.885, 4.263, 13.366], [6.073, 9.755, 7.092], [5.073, 1.366, 16.111], [9.519, 5.755, 8.986], [6.605, 8.215, 6.94], [3.15, 3.108, 7.457], [6.627, 10.364, 8.508], [1.504, 2.949, 9.386], [10.481, 7.232, 7.096], [4.745, 1.648, 22.461], [1.333, 8.006, 18.567], [1.242, 8.369, 23.85], [1.24, 9.623, 22.267], [8.354, 0.566, 18.604], [6.491, 5.784, 22.75], [8.81, 3.216, 18.359], [1.245, 6.897, 22.463], [6.491, 4.409, 24.22], [8.239, 9.625, 22.268], [9.992, 5.786, 22.75], [4.744, 3.117, 23.852], [4.538, 10.692, 18.399], [1.226, 4.216, 20.22], [10.022, 1.683, 19.017], [10.092, 5.49, 20.618], [8.242, 6.9, 22.46], [5.133, 3.227, 14.108], [2.703, 0.313, 16.692], [1.245, 4.371, 22.27], [9.796, 8.569, 20.022], [6.374, 10.76, 20.652], [3.011, 6.858, 19.087], [1.204, 9.409, 20.132], [2.914, 1.573, 18.954], [2.994, 1.97, 24.278], [2.992, 4.41, 24.229], [1.18, 0.406, 18.814], [8.295, 4.325, 20.057], [9.987, 1.971, 24.278], [2.994, 7.221, 24.278], [6.479, 5.505, 20.576], [8.257, 5.903, 18.706], [6.317, 6.764, 18.604], [2.256, 2.652, 15.844], [6.492, 9.661, 24.226], [8.243, 1.652, 22.452], [4.742, 6.899, 22.459], [3.101, 0.316, 20.564], [9.99, 0.535, 22.751], [4.833, 4.09, 20.059], [6.491, 7.218, 24.277], [9.992, 7.22, 24.276], [4.748, 9.624, 22.265], [4.739, 4.372, 22.269], [2.992, 0.535, 22.75], [1.224, 2.883, 18.414], [10.056, 2.969, 20.525], [1.241, 1.647, 22.467], [4.787, 9.458, 20.095], [4.744, 8.369, 23.85], [9.972, 0.352, 20.667], [2.992, 9.662, 24.219], [8.242, 3.119, 23.846], [4.48, 3.423, 16.099], [4.664, 5.516, 18.685], [8.242, 4.377, 22.264], [6.497, 1.968, 24.275], [8.241, 8.369, 23.851], [9.991, 4.412, 24.222], [6.494, 0.532, 22.75], [2.924, 5.574, 20.65], [6.566, 3.126, 19.719], [1.532, 4.308, 16.847], [8.11, 9.798, 20.154], [4.608, 8.014, 18.647], [1.242, 3.12, 23.854], [4.307, 2.884, 18.162], [2.993, 5.782, 22.755], [9.987, 9.662, 24.223], [1.507, 5.417, 18.528], [6.759, 8.387, 19.776], [9.053, 0.602, 13.633], [8.233, 2.143, 15.679], [4.248, 1.423, 13.097], [6.778, 8.61, 15.189], [3.236, 5.999, 12.559], [2.472, 0.751, 14.124], [10.009, 6.953, 18.557], [8.837, 3.494, 13.098], [1.164, 7.119, 10.821], [7.272, 3.958, 14.504], [6.966, 2.156, 17.692], [2.97, 8.329, 20.473], [2.037, 9.299, 12.694], [8.301, 9.994, 15.853], [2.991, 3.01, 20.367], [0.181, 0.945, 15.739], [6.313, 3.959, 16.497], [2.066, 6.479, 14.096]]}, "notes_on_the_results": {"known_limit": "Where our DFT code holds a lanthanide's 4f shell in the core, it uses pslibrary's PAW files with an added f projector. That projector was set by agreement with VASP, so a repeat in VASP isn't wholly independent. "}, "run_times": ["melt and quench of 2 cells with the learned potential PET-MAD, 64 runs (162 atoms): 2,277 to 5,205 s each on 4 vCPUs (AMD EPYC, Intel Xeon).", "r²SCAN relaxation in our DFT code, 122 runs (162 atoms): 187 to 1,549 s each on 16 vCPUs (AMD EPYC, Intel Xeon).", "HSE06 single point in our DFT code, 3 runs (162 atoms): 560 to 1,473 s each on 16 vCPUs (AMD EPYC, Intel Xeon)."]}